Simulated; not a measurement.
{"material": "amorphous SiO₂/largely crystalline HfO₂ with an oxide layer of 50% Li and 50% Nb", "family": "dipole layers between amorphous silica and largely crystalline hafnia", "design": {"dopant": "Li", "codopant": "Nb", "share": 50}, "added_cations_1e14_per_cm2": {"Li": 3.63, "Nb": 3.63}, "method": "Learned potentials made this structure. NEP89 quenched the two films, and PET-MAD relaxed them, and then, with every mass set to 25 u, melted the middle of the stack at 5000 K, held it at 3200 K for 4.5 ps, cooled it to 1400 K in 9 ps and then to 100 K, and relaxed it. r²SCAN at 500 eV (PAW, Γ point, dipole correction) then relaxed it for up to 12 steps, towards 0.12 eV/Å. Atoms tagged 0 stayed where the potentials put them, and those tagged 2 moved as one body. The undoped stacks' and crystalline oxides' values were calculated beforehand in the DFT code, with the same PAW files. A threshold shift is the vacuum step of a blank, which is the same stack with a layer of HfO₂, less this stack's.", "check_against_measurements": "This method missed its check: for six elements, differences between mean shifts were 0.32 V off, where 0.25 was allowed and predicting no change gives 0.44. That supports a large change's direction, and not its size. The other quantities are unchecked. No measured shift was compared for Li. No measured shift was compared for Nb.", "limits": "There is no silicon channel, gate metal or fixed charge, and the layer was put at the interface by hand. The potentials have no explicit long-range electrostatics. PET-MAD's energies favour large dipoles more than r²SCAN's do, so it probably exaggerates differences between layers. The slab's free faces can set its gap. The melt's height is fixed by an assumed volume for each oxide, which the added thickness mostly repeats.", "note": "This is one small glass. Its step scatters from glass to glass by 0.6 to 1.2 V, depending on the layer, so only the mean of many is a prediction. A state's shares are as the DFT code divides it among the atoms, and another division would give other shares.", "zero_of_the_shifts": "The blank only adds HfO₂ to HfO₂, which should shift nothing, yet its vacuum step lies 0.26 ± 0.05 V from that of the stack with no layer, for an unknown cause. So the zero of these shifts is unsure by about that much, and those from the blank were mostly more negative than the measured ones.", "threshold_shift_of_all_cells_V": {"mean": -0.575, "standard_error": 0.079, "cells": 125, "mean_from_the_stack_with_no_layer": -0.315}, "r2SCAN": {"vacuum_step_hafnia_less_silica_eV": -2.479, "slab_gap_eV": 1.659, "highest_filled_state_shares": {"O": 0.93, "Si": 0.05, "Hf": 0.0, "Nb": 0.0, "Li": 0.02}, "lowest_empty_state_shares": {"O": 0.31, "Si": 0.0, "Hf": 0.05, "Nb": 0.64, "Li": 0.0}, "threshold_shift_V": 1.203, "largest_force_left_eV_per_angstrom": 0.098, "dopants": {"Li": {"effective_coordination_number": 2.73, "oxygen_bond_angstrom": 1.957, "share_of_its_oxygens_on_Si": 0.5, "share_of_its_oxygens_on_Hf": 0.42}, "Nb": {"effective_coordination_number": 4.82, "oxygen_bond_angstrom": 1.939, "share_of_its_oxygens_on_Si": 0.25, "share_of_its_oxygens_on_Hf": 0.7}}, "Si_O_Si_bridges": 43, "oxygens_on_one_Si": 10, "O_O_bonds": 0}, "structure_from_the_learned_potentials": {"cell_angstrom": [10.5, 10.5, 29.0], "elements": "O O O O O O Si O Si Si Si O O O O O Si Si Si O O O O O O Si Si Si O O O Si O O O O Si O O O O Si O O O O Si Si O O Si Si O O Si O O O O O Si Si Si Si O O O Si O O O Si O O Hf O O Hf Hf Hf O O O Hf O O O O Hf O O O Hf O O Hf O O O O Hf O Hf O O Hf O O O O O O Hf Hf Hf O Hf Hf O O O Hf Hf O Hf O O O Hf O Hf O O O O O O O O Hf Hf O O Hf Nb Li O O Li O O O O Nb Nb Li O O O Li O O O Nb", "tags": "01000110010010111010110110011101111010000110111101110000110000011010101022221112112112212212212122211122122221112211111112221112121121212122221111111111111111111111", "positions_angstrom": [[2.609, 7.785, 8.408], [7.848, 8.32, 12.03], [5.663, 5.964, 8.624], [4.306, 8.141, 6.459], [8.296, 1.01, 6.296], [9.468, 10.317, 10.973], [1.598, 3.523, 16.676], [8.242, 5.737, 7.62], [5.286, 4.387, 8.558], [0.312, 5.888, 11.145], [10.488, 8.053, 6.573], [6.395, 3.799, 7.549], [2.966, 3.244, 12.873], [2.153, 3.563, 5.839], [5.754, 3.781, 9.964], [1.173, 9.761, 9.686], [2.772, 4.36, 11.713], [8.825, 5.439, 6.133], [1.258, 8.182, 9.229], [3.838, 4.085, 7.896], [3.776, 1.495, 8.894], [4.28, 4.983, 11.6], [0.274, 1.742, 6.129], [5.082, 8.48, 14.346], [7.393, 0.514, 12.412], [6.728, 1.001, 6.626], [0.624, 3.317, 6.374], [5.957, 1.234, 12.144], [7.823, 6.906, 9.866], [9.287, 9.823, 13.688], [6.477, 1.127, 8.254], [5.099, 0.685, 9.081], [1.538, 5.361, 12.067], [5.469, 0.714, 10.701], [6.845, 5.553, 11.883], [6.797, 8.0, 7.643], [0.84, 3.452, 9.532], [1.538, 8.068, 6.055], [9.853, 0.628, 8.324], [2.889, 5.972, 6.384], [6.051, 10.086, 6.202], [2.691, 6.709, 15.02], [0.58, 1.895, 10.072], [4.785, 4.361, 5.479], [6.084, 2.896, 12.253], [2.315, 3.662, 10.276], [5.783, 4.32, 11.483], [10.46, 0.37, 9.794], [9.567, 6.902, 5.835], [10.424, 4.632, 10.17], [8.5, 9.843, 12.249], [7.935, 6.768, 11.463], [9.976, 4.324, 5.804], [4.895, 9.647, 8.524], [7.15, 6.618, 8.437], [6.222, 2.207, 5.642], [1.257, 6.232, 15.641], [0.964, 7.225, 10.492], [7.487, 4.775, 5.37], [0.604, 3.731, 7.928], [3.409, 4.463, 6.362], [5.507, 8.925, 7.205], [6.265, 3.812, 5.928], [3.519, 3.882, 14.309], [4.962, 0.683, 13.333], [0.049, 7.833, 8.225], [8.121, 3.483, 14.848], [2.859, 7.511, 6.824], [9.433, 6.272, 11.904], [9.984, 9.557, 6.224], [10.385, 8.714, 16.019], [9.77, 0.587, 6.717], [8.857, 3.65, 21.616], [1.864, 8.901, 21.623], [7.107, 10.314, 22.101], [3.607, 1.255, 23.63], [1.779, 10.231, 18.09], [3.682, 0.758, 18.077], [1.849, 3.523, 19.545], [5.359, 2.402, 23.204], [3.635, 10.074, 19.888], [7.542, 1.205, 16.25], [3.612, 8.946, 23.581], [8.904, 10.019, 15.7], [2.534, 8.206, 14.424], [1.86, 6.179, 21.813], [7.11, 6.505, 23.625], [8.931, 9.956, 17.979], [7.109, 5.064, 22.1], [1.86, 3.651, 21.618], [1.759, 2.211, 17.683], [5.362, 3.648, 21.617], [3.608, 10.314, 22.104], [3.712, 7.526, 19.728], [8.859, 8.899, 21.619], [8.868, 8.532, 19.47], [0.11, 6.505, 23.627], [5.357, 0.927, 21.815], [7.109, 1.256, 23.626], [7.139, 7.47, 19.676], [0.26, 7.156, 17.097], [0.169, 7.649, 19.306], [8.858, 2.402, 23.201], [3.61, 3.696, 23.575], [2.189, 0.031, 13.485], [1.861, 7.65, 23.205], [1.859, 0.928, 21.815], [0.108, 1.256, 23.628], [3.611, 6.503, 23.626], [3.53, 2.266, 19.553], [0.295, 2.116, 19.711], [3.521, 4.825, 19.956], [0.109, 10.316, 22.104], [3.609, 5.064, 22.099], [8.839, 3.495, 19.567], [0.058, 10.065, 19.949], [5.266, 3.386, 19.453], [3.685, 6.171, 18.199], [7.239, 4.838, 19.931], [8.902, 1.907, 18.304], [6.979, 2.295, 19.75], [5.36, 7.651, 23.201], [1.859, 2.402, 23.203], [0.108, 8.947, 23.579], [5.434, 8.69, 19.54], [10.136, 1.1, 16.321], [6.749, 6.145, 15.85], [8.859, 0.926, 21.813], [1.93, 8.705, 19.497], [5.357, 8.899, 21.616], [7.025, 0.855, 18.301], [7.133, 10.033, 19.944], [5.36, 6.176, 21.811], [5.382, 10.044, 18.036], [7.106, 8.947, 23.576], [3.901, 6.733, 16.159], [7.109, 3.698, 23.577], [2.113, 7.506, 17.846], [0.106, 3.698, 23.574], [0.109, 5.066, 22.1], [8.86, 7.651, 23.204], [8.86, 6.178, 21.813], [5.504, 7.401, 17.853], [7.118, 5.959, 18.15], [5.821, 7.719, 15.852], [6.534, 4.533, 14.745], [4.981, 3.545, 14.775], [2.438, 3.291, 15.375], [0.881, 9.176, 14.038], [0.066, 4.644, 19.903], [2.193, 4.644, 17.752], [8.819, 6.998, 17.789], [8.168, 4.179, 17.637], [8.83, 2.84, 16.302], [3.675, 10.034, 14.282], [2.743, 1.636, 10.302], [5.337, 2.038, 17.804], [3.242, 5.489, 14.097], [0.035, 3.786, 16.467], [5.551, 1.962, 15.596], [3.736, 0.326, 15.99], [7.238, 8.927, 16.018], [5.305, 4.853, 18.08], [0.117, 0.785, 18.348]]}, "structure_after_r2SCAN": {"cell_angstrom": [10.5, 10.5, 29.0], "elements": "O O O O O O Si O Si Si Si O O O O O Si Si Si O O O O O O Si Si Si O O O Si O O O O Si O O O O Si O O O O Si Si O O Si Si O O Si O O O O O Si Si Si Si O O O Si O O O Si O O Hf O O Hf Hf Hf O O O Hf O O O O Hf O O O Hf O O Hf O O O O Hf O Hf O O Hf O O O O O O Hf Hf Hf O Hf Hf O O O Hf Hf O Hf O O O Hf O Hf O O O O O O O O Hf Hf O O Hf Nb Li O O Li O O O O Nb Nb Li O O O Li O O O Nb", "tags": "01000110010010111010110110011101111010000110111101110000110000011010101022221112112112212212212122211122122221112211111112221112121121212122221111111111111111111111", "positions_angstrom": [[2.609, 7.785, 8.408], [7.854, 8.33, 12.015], [5.663, 5.964, 8.624], [4.306, 8.141, 6.459], [8.296, 1.01, 6.296], [9.46, 10.33, 10.94], [1.638, 3.617, 16.569], [8.242, 5.737, 7.62], [5.286, 4.387, 8.558], [0.313, 5.885, 11.138], [10.488, 8.053, 6.573], [6.395, 3.799, 7.549], [3.026, 3.277, 12.821], [2.153, 3.563, 5.839], [5.775, 3.777, 9.954], [1.178, 9.757, 9.687], [2.791, 4.386, 11.662], [8.825, 5.439, 6.133], [1.259, 8.18, 9.225], [3.838, 4.085, 7.896], [3.784, 1.511, 8.868], [4.296, 5.019, 11.542], [0.274, 1.742, 6.129], [5.116, 8.555, 14.236], [7.388, 0.518, 12.39], [6.728, 1.001, 6.626], [0.624, 3.317, 6.374], [5.962, 1.256, 12.105], [7.829, 6.903, 9.865], [9.318, 9.852, 13.627], [6.477, 1.127, 8.254], [5.094, 0.689, 9.06], [1.543, 5.353, 12.055], [5.468, 0.722, 10.678], [6.852, 5.566, 11.891], [6.797, 8.0, 7.643], [0.836, 3.457, 9.523], [1.538, 8.068, 6.055], [9.853, 0.628, 8.324], [2.889, 5.972, 6.384], [6.051, 10.086, 6.202], [2.737, 6.779, 14.898], [0.6, 1.895, 10.068], [4.785, 4.361, 5.479], [6.107, 2.911, 12.227], [2.32, 3.68, 10.244], [5.796, 4.336, 11.459], [10.473, 0.375, 9.779], [9.567, 6.902, 5.835], [10.416, 4.628, 10.174], [8.5, 9.856, 12.205], [7.943, 6.775, 11.456], [9.976, 4.324, 5.804], [4.895, 9.647, 8.524], [7.15, 6.618, 8.437], [6.222, 2.207, 5.642], [1.307, 6.314, 15.527], [0.968, 7.22, 10.489], [7.487, 4.775, 5.37], [0.604, 3.731, 7.928], [3.409, 4.463, 6.362], [5.507, 8.925, 7.205], [6.265, 3.812, 5.928], [3.593, 3.949, 14.228], [4.952, 0.74, 13.292], [0.049, 7.833, 8.225], [8.197, 3.565, 14.718], [2.859, 7.511, 6.824], [9.437, 6.275, 11.902], [9.984, 9.557, 6.224], [10.429, 8.787, 15.958], [9.77, 0.587, 6.717], [8.897, 3.737, 21.496], [1.904, 8.988, 21.502], [7.147, 10.402, 21.981], [3.647, 1.342, 23.51], [1.813, 10.33, 17.992], [3.725, 0.842, 17.97], [1.891, 3.61, 19.428], [5.399, 2.489, 23.084], [3.677, 10.164, 19.776], [7.588, 1.294, 16.143], [3.653, 9.034, 23.461], [8.939, 10.086, 15.624], [2.563, 8.263, 14.277], [1.9, 6.266, 21.693], [7.15, 6.593, 23.505], [8.966, 10.065, 17.879], [7.149, 5.152, 21.98], [1.9, 3.739, 21.498], [1.777, 2.31, 17.582], [5.402, 3.735, 21.497], [3.648, 10.401, 21.984], [3.755, 7.62, 19.615], [8.899, 8.986, 21.499], [8.91, 8.62, 19.352], [0.151, 6.593, 23.507], [5.398, 1.015, 21.695], [7.15, 1.344, 23.506], [7.172, 7.562, 19.565], [0.307, 7.211, 16.995], [0.214, 7.738, 19.198], [8.898, 2.49, 23.081], [3.65, 3.784, 23.455], [2.162, 0.129, 13.442], [1.901, 7.738, 23.085], [1.9, 1.016, 21.694], [0.149, 1.344, 23.508], [3.651, 6.591, 23.506], [3.567, 2.36, 19.436], [0.343, 2.199, 19.612], [3.556, 4.919, 19.838], [0.149, 10.403, 21.984], [3.65, 5.152, 21.979], [8.876, 3.604, 19.447], [0.084, 10.153, 19.835], [5.306, 3.481, 19.326], [3.725, 6.27, 18.084], [7.276, 4.934, 19.81], [8.944, 2.018, 18.198], [7.018, 2.392, 19.634], [5.4, 7.738, 23.081], [1.899, 2.489, 23.083], [0.148, 9.034, 23.459], [5.478, 8.78, 19.421], [10.18, 1.183, 16.224], [6.782, 6.239, 15.734], [8.899, 1.013, 21.693], [1.971, 8.798, 19.38], [5.398, 8.987, 21.496], [7.069, 0.954, 18.192], [7.182, 10.125, 19.829], [5.4, 6.264, 21.691], [5.428, 10.141, 17.928], [7.147, 9.035, 23.456], [3.93, 6.837, 16.05], [7.149, 3.786, 23.457], [2.15, 7.604, 17.736], [0.146, 3.786, 23.454], [0.149, 5.154, 21.98], [8.9, 7.738, 23.084], [8.9, 6.265, 21.693], [5.538, 7.498, 17.74], [7.155, 6.063, 18.024], [5.847, 7.811, 15.735], [6.614, 4.634, 14.598], [5.06, 3.633, 14.693], [2.532, 3.364, 15.311], [0.884, 9.228, 13.952], [0.105, 4.739, 19.782], [2.216, 4.747, 17.642], [8.864, 7.087, 17.695], [8.205, 4.276, 17.51], [8.877, 2.929, 16.184], [3.651, 10.094, 14.197], [2.742, 1.666, 10.261], [5.376, 2.134, 17.689], [3.309, 5.552, 14.002], [0.081, 3.874, 16.322], [5.599, 2.027, 15.482], [3.737, 0.357, 15.914], [7.277, 9.009, 15.947], [5.342, 4.952, 17.966], [0.155, 0.884, 18.233]]}, "run_times": ["melt and quench of 2 cells with the learned potential PET-MAD, 64 runs (164 atoms): 2,127 to 5,883 s each on 4 vCPUs (AMD EPYC, Intel Xeon).", "r²SCAN relaxation, 125 runs (164 atoms): 100 to 627 s each on 16 vCPUs (AMD EPYC, Intel Xeon).", "HSE06 single point, 4 runs (164 atoms): 667 to 823 s each on 16 vCPUs (AMD EPYC, Intel Xeon)."]}